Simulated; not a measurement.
{"material": "PdTe₂ on ZnO(10-10)", "family": "contacts to zinc oxide and gallium oxide", "design": {"semiconductor": "ZnO", "face": "(10-10)", "contact": "PdTe2"}, "name": "PdTe₂ on ZnO(10-10)", "semiconductor": "ZnO", "semiconductor_face": "(10-10)", "contact": "PdTe2", "contact_structure": "relaxed from COD 2004955", "contact_space_group": "P-3m1", "spin": "none, so any magnetic order is left out", "terminating_element": null, "segregated_element": null, "method": "Periodic cells of alternating semiconductor and contact, each with two interfaces and its own orientation of the contact, which takes the strain. The learned potential PET-MAD chose each cell's endings and arrangement. Our DFT code then relaxed all but the semiconductor's middle in r²SCAN (PAW, 480 eV). A barrier joins r²SCAN's Fermi level to the bulk's HSE06 band edges through the electrostatic potential in that middle, with spin–orbit coupling in the valence edge. It and the interface energy are means of the cell's two interfaces. The interface energy is against the bulk semiconductor and the strained contact, whose strain energy is the learned potential's, at the chemical potentials given, which are in the middle of any range that is left free, and against the pure element for any added atoms. That with no reservoir has each cell at the potentials that favour it least, of those that the two crystals allow. A relaxation has settled once its forces are under 0.12 eV/Å and the next step promises under 0.03 eV, or once they are under 0.35 eV/Å and two steps have gained under 0.03 eV.", "check_against_measurements": {"summary": "This method failed its comparison with measurements on such contacts. Against published electron barriers of 28 contacts on ZnO and β-Ga₂O₃, it was 0.57 eV off (root mean square), and 0.28 eV too low on average. The difference between two contacts was 0.75 eV off, which is worse than the 0.25 eV of predicting none, as it makes barriers vary with the metal far more than measured ones do. Compounds and interface energies are unchecked. That comparison came before the search was made to favour stoichiometric faces, and a rerun of most of its cases was still worse than predicting none. The calculated gaps of ZnO and β-Ga₂O₃ are only 2.50 and 4.19 eV, against a measured 3.35 (as quoted in Allen's thesis, University of Canterbury, 2008) and 4.88 (as quoted by Mock et al., Physical Review B 96, 245205, 2017), so hole barriers are probably too low. So these values are this method's, and aren't known to be a real contact's.", "properties": {}}, "notes": ["with one cell, the barrier is that of the arrangement found, and another search could give a different one", "every interface is clean and at 0 K; the search lets the outer 3 to 4 Å of each crystal mix, which for a reactive metal can take up most or all of the contact, as that may be only 11 Å thick", "the search is short and can miss the lowest arrangement, and the barriers have no image lowering or band bending", "the k-mesh is shifted to leave out the zone's centre, so states at a band's very edge aren't sampled; a negative barrier means that the Fermi level lies in the band, and its size is rough", "VASP supplied the band edges' small steps from the k-mesh to the true extrema, and the spin–orbit shift", "in choosing the cells, any more or less O than a stoichiometric face has was priced at whichever end of the semiconductor's range of chemical potentials favours it least"], "electron_barrier_eV": 0.83, "hole_barrier_eV": 1.67, "hse06_band_gap_eV": 2.5, "interface_energy_J_per_m2": 1.18, "interface_energy_with_no_reservoir_J_per_m2": 1.21, "values_are": "means over the cells", "cells_without_a_result": 0, "barrier_standard_error_eV": 0.27, "barrier_standard_error_is": "from the 0.27 eV by which such a contact's cells usually scatter", "chemical_potentials_against_the_elements_eV": {"Zn": -1.64, "O": -1.64, "Pd": -0.51, "Te": -0.25}, "cells": [{"contact_face": "(10-10)", "contact_strains_percent": [6.1, -0.2], "area_angstrom2": 67.7, "formula": "O64Pd14Te27Zn64", "electron_barrier_eV": 0.83, "hole_barrier_eV": 1.67, "interface_energy_J_per_m2": 1.18, "k_mesh": [6, 2, 1], "largest_force_eV_per_angstrom": 0.062, "relaxation_settled": true, "thickest_mixed_layer_angstrom": 0.0, "contact_atoms": 41, "contact_atoms_over_3.6_angstrom_from_the_semiconductors": 30, "structure_from_the_learned_potential": {"lattice_angstrom": [[0.0, 5.226, 0.0], [-12.955, 0.0, 0.0], [2.552, 1.292, 38.757]], "species": ["Te", "Te", "Te", "Pd", "Pd", "Pd", "Te", "Te", "Te", "Zn", "O", "Zn", "Zn", "O", "O", "O", "Zn", "Zn", "Zn", "O", "O", "Zn", "Zn", "O", "O", "Zn", "Zn", "O", "O", "O", "O", "Zn", "Zn", "O", "Zn", "O", "O", "O", "Zn", "Zn", "Zn", "Zn", "O", "Zn", "O", "Zn", "O", "Zn", "O", "Zn", "O", "Zn", "O", "Zn", "O", "Zn", "O", "Zn", "O", "Zn", "O", "Zn", "O", "Zn", "O", "Zn", "O", "Zn", "O", "Zn", "O", "Zn", "O", "Zn", "O", "Zn", "O", "Zn", "O", "Zn", "O", "Zn", "O", "Zn", "O", "Zn", "O", "Zn", "O", "Zn", "O", "Zn", "O", "Zn", "O", "Zn", "O", "Zn", "O", "Zn", "O", "Zn", "O", "Zn", "O", "Zn", "Zn", "O", "Zn", "Zn", "O", "O", "O", "Zn", "O", "O", "Zn", "Zn", "O", "O", "Zn", "O", "O", "Zn", "Zn", "O", "O", "Zn", "Zn", "Zn", "Zn", "O", "Zn", "O", "O", "Zn", "O", "Pd", "Pd", "Te", "Te", "Te", "Te", "Te", "Te", "Pd", "Pd", "Pd", "Te", "Te", "Te", "Te", "Te", "Te", "Pd", "Pd", "Pd", "Te", "Te", "Te", "Te", "Te", "Te", "Pd", "Pd", "Pd", "Te", "Te", "Te"], "cartesian_positions_angstrom": [[-4.852, 4.569, -14.498], [-0.509, 4.598, -14.431], [-9.197, 4.594, -14.424], [-2.711, 0.589, -13.554], [-6.992, 0.589, -13.553], [-11.332, 0.621, -13.417], [-4.853, 1.646, -12.353], [-0.656, 1.628, -12.304], [-9.053, 1.62, -12.304], [-1.57, 5.199, -10.267], [-4.861, 3.26, -10.289], [-8.154, 5.199, -10.262], [-4.862, 5.188, -10.266], [-1.583, 3.285, -10.268], [-8.138, 3.284, -10.266], [-11.339, 3.285, -10.176], [-11.341, 5.13, -9.931], [-3.208, 2.638, -9.426], [-6.512, 2.638, -9.426], [-3.21, 0.637, -9.391], [-6.513, 0.638, -9.39], [-12.948, 2.656, -9.327], [-9.729, 2.657, -9.328], [-9.719, 0.669, -9.238], [-0.008, 0.668, -9.238], [-3.24, 5.23, -7.505], [-6.478, 5.23, -7.504], [-3.242, 3.249, -7.515], [-6.474, 3.249, -7.515], [-0.01, 3.259, -7.419], [-9.708, 3.259, -7.42], [-9.696, 5.228, -7.378], [-0.024, 5.228, -7.378], [-4.859, 0.637, -6.568], [-4.858, 2.626, -6.576], [-8.06, 0.646, -6.52], [-1.66, 0.646, -6.519], [-11.338, 0.642, -6.503], [-1.649, 2.627, -6.543], [-8.068, 2.627, -6.544], [-11.336, 2.623, -6.528], [-4.858, 0.01, -4.692], [-4.858, 3.248, -4.69], [-1.625, 0.003, -4.659], [-1.622, 3.251, -4.665], [-11.336, -0.0, -4.647], [-11.336, 3.251, -4.652], [-8.092, 0.003, -4.659], [-8.094, 3.251, -4.665], [-6.478, 2.62, -3.74], [-6.478, 0.64, -3.74], [-3.239, 2.62, -3.74], [-3.239, 0.64, -3.74], [0.0, 2.62, -3.74], [0.0, 0.64, -3.74], [-9.716, 2.62, -3.74], [-9.716, 0.64, -3.74], [-3.239, 0.008, -1.87], [-3.239, 3.253, -1.87], [0.0, 0.008, -1.87], [0.0, 3.253, -1.87], [-9.716, 0.008, -1.87], [-9.716, 3.253, -1.87], [-6.478, 0.008, -1.87], [-6.478, 3.253, -1.87], [-4.858, 2.62, -0.935], [-4.858, 0.64, -0.935], [-1.619, 2.62, -0.935], [-1.619, 0.64, -0.935], [-11.336, 2.62, -0.935], [-11.336, 0.64, -0.935], [-8.097, 2.62, -0.935], [-8.097, 0.64, -0.935], [-1.619, 0.008, 0.935], [-1.619, 3.253, 0.935], [-11.336, 0.008, 0.935], [-11.336, 3.253, 0.935], [-8.097, 0.008, 0.935], [-8.097, 3.253, 0.935], [-4.858, 0.008, 0.935], [-4.858, 3.253, 0.935], [-3.239, 2.62, 1.87], [-3.239, 0.64, 1.87], [0.0, 2.62, 1.87], [0.0, 0.64, 1.87], [-9.716, 2.62, 1.87], [-9.716, 0.64, 1.87], [-6.478, 2.62, 1.87], [-6.478, 0.64, 1.87], [0.0, 0.008, 3.74], [0.0, 3.253, 3.74], [-9.716, 0.008, 3.74], [-9.716, 3.253, 3.74], [-6.478, 0.008, 3.74], [-6.478, 3.253, 3.74], [-3.239, 0.008, 3.74], [-3.239, 3.253, 3.74], [-1.615, 2.617, 4.658], [-1.619, 0.638, 4.667], [-11.331, 2.623, 4.683], [-11.338, 0.638, 4.684], [-8.101, 2.621, 4.672], [-8.099, 0.64, 4.667], [-4.862, 2.614, 4.644], [-4.857, 0.64, 4.654], [-4.87, 5.235, 6.524], [-1.595, 5.234, 6.538], [-4.866, 3.258, 6.502], [-8.128, 5.247, 6.549], [-11.332, 5.251, 6.573], [-8.117, 3.264, 6.534], [-1.592, 3.252, 6.527], [-11.321, 3.262, 6.555], [-3.243, 2.61, 7.369], [-3.236, 0.64, 7.428], [-6.481, 0.648, 7.43], [-6.487, 2.618, 7.416], [-12.932, 2.615, 7.459], [-9.723, 0.65, 7.501], [-0.01, 0.641, 7.504], [-9.708, 2.625, 7.507], [-3.24, 3.266, 9.236], [-6.469, 3.282, 9.274], [-3.235, 5.249, 9.303], [-6.544, 5.264, 9.327], [-12.941, 3.272, 9.353], [-9.693, 3.283, 9.39], [-12.927, 5.259, 9.428], [-9.717, 0.053, 9.451], [-1.622, 2.555, 10.054], [-4.86, 2.615, 10.155], [-4.88, 0.691, 10.166], [-8.06, 2.572, 10.213], [-8.087, 0.683, 10.238], [-1.646, 0.643, 10.253], [-11.321, 2.572, 10.23], [-11.344, 0.682, 10.266], [-4.659, 4.614, 11.937], [-2.174, 0.612, 12.508], [-2.556, 3.245, 12.598], [-6.974, 3.574, 12.634], [-10.959, 3.682, 12.732], [-12.77, 0.394, 13.788], [-8.683, 0.594, 13.846], [-4.478, 0.698, 14.172], [-6.702, 2.157, 14.93], [-10.927, 2.09, 14.891], [-2.428, 2.18, 15.018], [-0.23, 3.444, 15.985], [-4.614, 3.598, 16.128], [-8.869, 3.47, 16.014], [-2.273, 0.801, 17.292], [-6.618, 0.78, 17.277], [-10.91, 0.794, 17.257], [-4.478, 2.037, 18.428], [-8.799, 2.039, 18.417], [-0.132, 2.034, 18.407], [-2.304, 3.299, 19.503], [-6.656, 3.317, 19.536], [-10.959, 3.328, 19.528], [-4.475, 0.569, 20.845], [-8.779, 0.578, 20.848], [-0.117, 0.563, 20.835], [-6.635, 1.955, 21.91], [-10.932, 1.959, 21.902], [-2.302, 1.951, 21.861], [-4.465, 3.318, 22.858], [-8.786, 3.29, 22.956], [-0.147, 3.317, 22.858]]}, "structure_relaxed_in_r2scan": {"lattice_angstrom": [[0.0, 5.226, 0.0], [-12.955, 0.0, 0.0], [2.577, 1.382, 38.758]], "species": ["Te", "Te", "Te", "Pd", "Pd", "Pd", "Te", "Te", "Te", "Zn", "O", "Zn", "Zn", "O", "O", "O", "Zn", "Zn", "Zn", "O", "O", "Zn", "Zn", "O", "O", "Zn", "Zn", "O", "O", "O", "O", "Zn", "Zn", "O", "Zn", "O", "O", "O", "Zn", "Zn", "Zn", "Zn", "O", "Zn", "O", "Zn", "O", "Zn", "O", "Zn", "O", "Zn", "O", "Zn", "O", "Zn", "O", "Zn", "O", "Zn", "O", "Zn", "O", "Zn", "O", "Zn", "O", "Zn", "O", "Zn", "O", "Zn", "O", "Zn", "O", "Zn", "O", "Zn", "O", "Zn", "O", "Zn", "O", "Zn", "O", "Zn", "O", "Zn", "O", "Zn", "O", "Zn", "O", "Zn", "O", "Zn", "O", "Zn", "O", "Zn", "O", "Zn", "O", "Zn", "O", "Zn", "Zn", "O", "Zn", "Zn", "O", "O", "O", "Zn", "O", "O", "Zn", "Zn", "O", "O", "Zn", "O", "O", "Zn", "Zn", "O", "O", "Zn", "Zn", "Zn", "Zn", "O", "Zn", "O", "O", "Zn", "O", "Pd", "Pd", "Te", "Te", "Te", "Te", "Te", "Te", "Pd", "Pd", "Pd", "Te", "Te", "Te", "Te", "Te", "Te", "Pd", "Pd", "Pd", "Te", "Te", "Te", "Te", "Te", "Te", "Pd", "Pd", "Pd", "Te", "Te", "Te"], "cartesian_positions_angstrom": [[-4.85, 4.588, -14.477], [-0.517, 4.588, -14.411], [-9.178, 4.595, -14.418], [-2.707, 0.627, -13.529], [-6.992, 0.623, -13.526], [-11.332, 0.625, -13.434], [-4.851, 1.709, -12.336], [-0.622, 1.649, -12.304], [-9.083, 1.645, -12.305], [-1.565, 5.193, -10.24], [-4.86, 3.247, -10.317], [-8.158, 5.194, -10.244], [-4.861, 5.182, -10.273], [-1.582, 3.282, -10.272], [-8.14, 3.282, -10.269], [-11.338, 3.288, -10.188], [-11.337, 5.144, -9.976], [-3.205, 2.63, -9.421], [-6.516, 2.629, -9.422], [-3.217, 0.626, -9.392], [-6.504, 0.626, -9.394], [-12.941, 2.66, -9.315], [-9.736, 2.659, -9.315], [-9.716, 0.668, -9.24], [-0.006, 0.667, -9.242], [-3.242, 5.223, -7.5], [-6.478, 5.223, -7.502], [-3.244, 3.242, -7.522], [-6.474, 3.242, -7.522], [-0.011, 3.259, -7.419], [-9.708, 3.259, -7.419], [-9.7, 5.229, -7.379], [-0.019, 5.229, -7.38], [-4.86, 0.633, -6.57], [-4.859, 2.619, -6.572], [-8.06, 0.643, -6.524], [-1.659, 0.643, -6.524], [-11.337, 0.645, -6.505], [-1.649, 2.623, -6.541], [-8.069, 2.623, -6.541], [-11.337, 2.623, -6.522], [-4.858, 0.009, -4.687], [-4.858, 3.248, -4.695], [-1.624, 0.003, -4.658], [-1.624, 3.252, -4.67], [-11.336, 0.0, -4.644], [-11.336, 3.254, -4.653], [-8.092, 0.003, -4.658], [-8.093, 3.252, -4.67], [-6.478, 2.62, -3.74], [-6.478, 0.64, -3.74], [-3.239, 2.62, -3.74], [-3.239, 0.64, -3.74], [0.0, 2.62, -3.74], [0.0, 0.64, -3.74], [-9.716, 2.62, -3.74], [-9.716, 0.64, -3.74], [-3.239, 0.008, -1.87], [-3.239, 3.253, -1.87], [0.0, 0.008, -1.87], [0.0, 3.253, -1.87], [-9.716, 0.008, -1.87], [-9.716, 3.253, -1.87], [-6.478, 0.008, -1.87], [-6.478, 3.253, -1.87], [-4.858, 2.62, -0.935], [-4.858, 0.64, -0.935], [-1.619, 2.62, -0.935], [-1.619, 0.64, -0.935], [-11.336, 2.62, -0.935], [-11.336, 0.64, -0.935], [-8.097, 2.62, -0.935], [-8.097, 0.64, -0.935], [-1.619, 0.008, 0.935], [-1.619, 3.253, 0.935], [-11.336, 0.008, 0.935], [-11.336, 3.253, 0.935], [-8.097, 0.008, 0.935], [-8.097, 3.253, 0.935], [-4.858, 0.008, 0.935], [-4.858, 3.253, 0.935], [-3.239, 2.62, 1.87], [-3.239, 0.64, 1.87], [0.0, 2.62, 1.87], [0.0, 0.64, 1.87], [-9.716, 2.62, 1.87], [-9.716, 0.64, 1.87], [-6.478, 2.62, 1.87], [-6.478, 0.64, 1.87], [0.0, 0.008, 3.74], [0.0, 3.253, 3.74], [-9.716, 0.008, 3.74], [-9.716, 3.253, 3.74], [-6.478, 0.008, 3.74], [-6.478, 3.253, 3.74], [-3.239, 0.008, 3.74], [-3.239, 3.253, 3.74], [-1.615, 2.615, 4.654], [-1.618, 0.638, 4.668], [-11.331, 2.621, 4.679], [-11.338, 0.638, 4.687], [-8.101, 2.619, 4.667], [-8.099, 0.64, 4.668], [-4.862, 2.612, 4.64], [-4.857, 0.64, 4.653], [-4.874, 5.23, 6.516], [-1.593, 5.228, 6.534], [-4.87, 3.255, 6.502], [-8.133, 5.242, 6.545], [-11.332, 5.244, 6.573], [-8.122, 3.26, 6.533], [-1.597, 3.248, 6.528], [-11.323, 3.256, 6.555], [-3.247, 2.601, 7.365], [-3.238, 0.632, 7.42], [-6.485, 0.642, 7.425], [-6.492, 2.612, 7.408], [-12.935, 2.604, 7.451], [-9.724, 0.64, 7.508], [-0.01, 0.631, 7.508], [-9.711, 2.615, 7.503], [-3.25, 3.247, 9.244], [-6.477, 3.269, 9.272], [-3.247, 5.235, 9.288], [-6.548, 5.256, 9.316], [-12.947, 3.252, 9.351], [-9.696, 3.261, 9.394], [-12.938, 5.24, 9.43], [-9.72, 0.033, 9.454], [-1.626, 2.524, 10.034], [-4.871, 2.59, 10.13], [-4.882, 0.674, 10.158], [-8.062, 2.548, 10.206], [-8.087, 0.66, 10.252], [-1.666, 0.621, 10.249], [-11.33, 2.536, 10.209], [-11.351, 0.65, 10.283], [-4.636, 4.57, 11.913], [-2.111, 0.616, 12.579], [-2.508, 3.256, 12.602], [-6.955, 3.562, 12.638], [-10.952, 3.626, 12.721], [-12.718, 0.344, 13.763], [-8.689, 0.626, 13.885], [-4.506, 0.714, 14.136], [-6.704, 2.15, 14.945], [-10.935, 2.067, 14.919], [-2.477, 2.203, 15.037], [-0.239, 3.416, 15.915], [-4.666, 3.615, 16.081], [-8.875, 3.457, 15.994], [-2.28, 0.857, 17.312], [-6.575, 0.794, 17.287], [-10.916, 0.788, 17.279], [-4.48, 2.062, 18.435], [-8.796, 2.031, 18.414], [-0.124, 2.03, 18.423], [-2.298, 3.284, 19.502], [-6.662, 3.306, 19.531], [-10.96, 3.306, 19.528], [-4.456, 0.56, 20.906], [-8.756, 0.581, 20.889], [-0.096, 0.544, 20.894], [-6.617, 1.999, 21.907], [-10.922, 1.988, 21.903], [-2.29, 1.993, 21.868], [-4.45, 3.422, 22.845], [-8.774, 3.374, 22.91], [-0.134, 3.395, 22.846]]}}], "run_times": ["structure search with the learned potential PET-MAD (169 atoms): 556 s on 16 vCPUs (AMD EPYC).", "r²SCAN relaxation in our DFT code (169 atoms): 274 s on 16 vCPUs (AMD EPYC).", "r²SCAN single point in our DFT code (169 atoms): 879 s on 16 vCPUs (AMD EPYC)."]}